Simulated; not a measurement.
{"formula": "Ba(OH)I", "space_group": "Pnma", "property": "effective masses", "method": {"name": "r²SCAN+rVV10 without spin–orbit coupling or phonons, as the bare bands' conductivity masses, averaged over each edge's carriers at 300 K", "program": "The DFT code and BoltzTraP2 26.3.1", "known_error": "In our tests against HSE06 with spin–orbit coupling, r²SCAN's mean masses were 8% off for the electrons of 12 semiconductors and 13% off for the holes of nine, which were mostly too light."}, "notes": ["A carrier's mass is the harmonic mean over directions.", "The distance to the next band is the least at one k-point, among the states within 0.1 eV of the edge.", "Spin–orbit coupling on its heavy atoms can change the masses markedly.", "The remaining notes are on the crystal's structure and ground state.", "The gap in r²SCAN+rVV10 is typically 20 to 30% too narrow, by our tests.", "With spin–orbit coupling a gap in r²SCAN+rVV10 is usually too narrow, so it needn't be nearer the real one than the gap without."], "values": {"electron_mass_mₑ": 0.6, "electron_masses_by_direction_mₑ": {"along b": 0.34, "along c": 0.88, "along a": 1.1}, "electron_density_of_states_mass_mₑ": 0.78, "effective_density_of_conduction_states_at_300_K_per_cm3": 1.7e+19, "conduction_bottom_at": "Γ", "distance_to_the_next_conduction_band_eV": 0.03, "hole_mass_mₑ": 1.8, "hole_masses_by_direction_mₑ": {"along a": 1.3, "along b": 1.9, "along c": 2.7}, "hole_density_of_states_mass_mₑ": 4.1, "effective_density_of_valence_states_at_300_K_per_cm3": 2.1e+20, "valence_top_at": "Γ", "distance_to_the_next_valence_band_eV": 0.0}, "structure": {"cell": {"a": 7.981, "b": 4.481, "c": 11.002}, "sites": [["Ba", "4c", 0.1884, 0.25, 0.0813], ["O", "4c", 0.3676, 0.25, 0.4646], ["H", "4c", 0.285, 0.25, 0.4005], ["I", "4c", 0.4695, 0.25, 0.8195]], "relaxed_in": "r²SCAN+rVV10", "starting_structure": "a calculated one from the Materials Project"}, "ground_state": {"method": "r²SCAN+rVV10", "program": "dft", "energy_above_hull_meV_per_atom": 0, "magnetic_order": "none"}, "run_times": {"this_property": ["r²SCAN+rVV10 single point with band energies, 6 runs (16 atoms, 30 k-points): from 10 s (bands at 36 k-points) to 26 s (bands at 320 k-points) on 16 vCPUs (AMD EPYC), summing to 1.7 min.", "r²SCAN+rVV10 single point with band energies (16 atoms, 30 k-points, bands at 1 k-point): 11 s on 4 vCPUs (AMD EPYC).", "BoltzTraP2, band interpolation and Boltzmann transport (16 atoms, 9 bands, 536 irreducible k-points): 15 s on 4 vCPUs (AMD EPYC).", "Together these used 28 vCPU-minutes."]}}